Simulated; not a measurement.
{"formula": "C15H14O7", "space_group": "P2_1", "property": "electric field gradients and quadrupole couplings", "method": {"name": "r²SCAN+rVV10", "program": "dft", "known_error": "In our tests on 74 crystals, 83 quadrupole couplings of various elements lay typically 10% from the measured ones, and within 25% four times in five, though small ones can be far off."}, "notes": ["The gradients are for atoms at rest. Vzz is the tensor's principal value of largest size. A coupling is the size of eQVzz/h, for the isotope's tabulated quadrupole moment Q (Stone, IAEA, INDC(NDS)-0833, 2021). A site's number counts its element's sites in the structure's order.", "Our tests had no ²H. Where water or a CH₃, NH₃ or NH₄ group turns, a measured coupling is an average, and can be far smaller.", "The remaining notes are on the crystal's structure and ground state.", "In a crystal of molecules, the gap in r²SCAN+rVV10 was typically 35 to 45% narrower than by G₀W₀ in our tests."], "caution": "Some of these results are doubtful; see the notes after them.", "structure": {"cell": {"a": 9.043, "b": 6.422, "c": 11.394, "beta": 95.44}, "sites": [["C", "2a", 0.0008, -0.019, 0.0992], ["C", "2a", 0.0488, 0.2996, 0.5383], ["C", "2a", 0.0744, 0.3047, 0.1819], ["C", "2a", 0.1675, 0.7255, 0.3707], ["C", "2a", 0.2048, 0.4383, 0.2098], ["C", "2a", 0.2393, 0.5974, 0.2857], ["C", "2a", 0.3033, 0.1637, 0.7822], ["C", "2a", 0.3423, 0.9777, 0.7121], ["C", "2a", 0.3504, 0.9068, 0.9191], ["C", "2a", 0.3581, 0.4275, 0.1678], ["C", "2a", 0.3788, 0.8067, 0.8047], ["C", "2a", 0.3988, 0.607, 0.2603], ["C", "2a", 0.4583, 0.246, 0.2121], ["C", "2a", 0.4642, 0.27, 0.347], ["C", "2a", 0.4868, 0, 0.6503], ["H", "2a", -0.0222, 0.314, 0.4561], ["H", "2a", 0.0436, 0.4259, 0.8209], ["H", "2a", 0.0759, 0.4532, 0.5746], ["H", "2a", 0.0546, 0.8559, 0.0553], ["H", "2a", 0.0901, 0.5487, 0.9585], ["H", "2a", 0.1497, 0.2144, 0.5251], ["H", "2a", 0.2487, 0.94, 0.6482], ["H", "2a", 0.3079, 0.6699, 0.7928], ["H", "2a", 0.3578, 0.2415, 0.3817], ["H", "2a", 0.3627, 0.4663, 0.075], ["H", "2a", 0.4249, 0.0955, 0.1746], ["H", "2a", 0.4353, 0.7563, 0.228], ["H", "2a", 0.4521, 0.6692, 0.6071], ["H", "2a", 0.4702, 0.0741, 0.5643], ["O", "2a", 0.0243, 0.6804, 0.3769], ["O", "2a", 0.0518, 0.8403, 0.796], ["O", "2a", 0.1157, 0.1327, 0.1272], ["O", "2a", 0.2351, 0.86, 0.4289], ["O", "2a", 0.2737, 0.3374, 0.7494], ["O", "2a", 0.3099, 0.1146, 0.9006], ["O", "2a", 0.3573, 0.835, 0.0163]], "relaxed_in": "r²SCAN+rVV10", "starting_structure": "a measured one from the Crystallography Open Database"}, "values": {"sites": {"C1": {"Vzz_1e21_V_per_m2": 4.94, "asymmetry": 0.09}, "C2": {"Vzz_1e21_V_per_m2": 5.02, "asymmetry": 0.09}, "C3": {"Vzz_1e21_V_per_m2": -3.16, "asymmetry": 0.95}, "C4": {"Vzz_1e21_V_per_m2": -3.14, "asymmetry": 0.95}, "C5": {"Vzz_1e21_V_per_m2": 2.71, "asymmetry": 0.6}, "C6": {"Vzz_1e21_V_per_m2": 2.68, "asymmetry": 0.61}, "C7": {"Vzz_1e21_V_per_m2": -4.29, "asymmetry": 0.74}, "C8": {"Vzz_1e21_V_per_m2": -0.93, "asymmetry": 0.83}, "C9": {"Vzz_1e21_V_per_m2": -4.4, "asymmetry": 0.67}, "C10": {"Vzz_1e21_V_per_m2": -0.87, "asymmetry": 0.47}, "C11": {"Vzz_1e21_V_per_m2": -1.32, "asymmetry": 0.58}, "C12": {"Vzz_1e21_V_per_m2": -0.73, "asymmetry": 0.13}, "C13": {"Vzz_1e21_V_per_m2": -1.25, "asymmetry": 0.86}, "C14": {"Vzz_1e21_V_per_m2": 0.8, "asymmetry": 0.9}, "C15": {"Vzz_1e21_V_per_m2": -1.1, "asymmetry": 0.78}, "H1": {"Vzz_1e21_V_per_m2": 2.73, "asymmetry": 0.09, "isotope": "2H", "quadrupole_coupling_size_MHz": 0.189, "highest_NQR_line_MHz": 0.146}, "H2": {"Vzz_1e21_V_per_m2": 2.71, "asymmetry": 0.1, "isotope": "2H", "quadrupole_coupling_size_MHz": 0.187, "highest_NQR_line_MHz": 0.145}, "H3": {"Vzz_1e21_V_per_m2": 2.78, "asymmetry": 0.1, "isotope": "2H", "quadrupole_coupling_size_MHz": 0.192, "highest_NQR_line_MHz": 0.149}, "H4": {"Vzz_1e21_V_per_m2": 2.83, "asymmetry": 0.08, "isotope": "2H", "quadrupole_coupling_size_MHz": 0.195, "highest_NQR_line_MHz": 0.15}, "H5": {"Vzz_1e21_V_per_m2": 2.73, "asymmetry": 0.1, "isotope": "2H", "quadrupole_coupling_size_MHz": 0.188, "highest_NQR_line_MHz": 0.146}, "H6": {"Vzz_1e21_V_per_m2": 2.78, "asymmetry": 0.11, "isotope": "2H", "quadrupole_coupling_size_MHz": 0.192, "highest_NQR_line_MHz": 0.149}, "H7": {"Vzz_1e21_V_per_m2": 2.74, "asymmetry": 0.03, "isotope": "2H", "quadrupole_coupling_size_MHz": 0.189, "highest_NQR_line_MHz": 0.143}, "H8": {"Vzz_1e21_V_per_m2": 2.66, "asymmetry": 0.03, "isotope": "2H", "quadrupole_coupling_size_MHz": 0.184, "highest_NQR_line_MHz": 0.139}, "H9": {"Vzz_1e21_V_per_m2": 2.8, "asymmetry": 0.02, "isotope": "2H", "quadrupole_coupling_size_MHz": 0.193, "highest_NQR_line_MHz": 0.146}, "H10": {"Vzz_1e21_V_per_m2": 2.74, "asymmetry": 0.06, "isotope": "2H", "quadrupole_coupling_size_MHz": 0.189, "highest_NQR_line_MHz": 0.145}, "H11": {"Vzz_1e21_V_per_m2": 2.76, "asymmetry": 0.01, "isotope": "2H", "quadrupole_coupling_size_MHz": 0.191, "highest_NQR_line_MHz": 0.143}, "H12": {"Vzz_1e21_V_per_m2": 2.78, "asymmetry": 0.06, "isotope": "2H", "quadrupole_coupling_size_MHz": 0.192, "highest_NQR_line_MHz": 0.147}, "H13": {"Vzz_1e21_V_per_m2": 2.78, "asymmetry": 0.03, "isotope": "2H", "quadrupole_coupling_size_MHz": 0.192, "highest_NQR_line_MHz": 0.145}, "H14": {"Vzz_1e21_V_per_m2": 2.83, "asymmetry": 0.02, "isotope": "2H", "quadrupole_coupling_size_MHz": 0.196, "highest_NQR_line_MHz": 0.148}, "O1": {"Vzz_1e21_V_per_m2": 15.6, "asymmetry": 0.33, "Vzz_axis": "at 34° to its shortest bond (to C)", "isotope": "17O", "quadrupole_coupling_size_MHz": 9.64, "highest_NQR_line_MHz": 2.83}, "O2": {"Vzz_1e21_V_per_m2": -15.1, "asymmetry": 0.01, "Vzz_axis": "at 90° to its shortest bond (to C)", "isotope": "17O", "quadrupole_coupling_size_MHz": 9.37, "highest_NQR_line_MHz": 2.81}, "O3": {"Vzz_1e21_V_per_m2": 15.3, "asymmetry": 0.29, "Vzz_axis": "at 34° to its shortest bond (to C)", "isotope": "17O", "quadrupole_coupling_size_MHz": 9.47, "highest_NQR_line_MHz": 2.8}, "O4": {"Vzz_1e21_V_per_m2": -15.4, "asymmetry": 0.05, "Vzz_axis": "at 89° to its shortest bond (to C)", "isotope": "17O", "quadrupole_coupling_size_MHz": 9.52, "highest_NQR_line_MHz": 2.85}, "O5": {"Vzz_1e21_V_per_m2": -15.0, "asymmetry": 0.12, "Vzz_axis": "at 89° to its shortest bond (to C)", "isotope": "17O", "quadrupole_coupling_size_MHz": 9.3, "highest_NQR_line_MHz": 2.78}, "O6": {"Vzz_1e21_V_per_m2": 12.1, "asymmetry": 0.1, "Vzz_axis": "at 34° to its shortest bond (to C)", "isotope": "17O", "quadrupole_coupling_size_MHz": 7.5, "highest_NQR_line_MHz": 2.25}, "O7": {"Vzz_1e21_V_per_m2": -15.2, "asymmetry": 0.18, "Vzz_axis": "at 89° to its shortest bond (to C)", "isotope": "17O", "quadrupole_coupling_size_MHz": 9.39, "highest_NQR_line_MHz": 2.8}}}, "ground_state": {"method": "r²SCAN+rVV10", "program": "dft", "energy_above_hull_meV_per_atom": 265, "magnetic_order": "none"}, "notes_on_the_results": {"notes": ["By Löwdin's projections, O1's p orbital along the axis of Vzz holds 1.27 electrons, and the two across it 1.70 each on average; O3's p orbital along the axis of Vzz holds 1.27 electrons, and the two across it 1.70 each on average; O4's p orbital along the axis of Vzz holds 1.82 electrons, and the two across it 1.47 each on average. These counts move charge from anions to cations, so they compare only between sites with like neighbours, and to about 0.03 electron. In our tests such counts followed large changes of a gradient, but not always those of about 10%.", "Where the asymmetry is near 1, Vzz's sign and axis say little.", "The remaining notes are on the crystal's structure and ground state.", "Its volume ends 5% smaller than in the measured structure from which it began. The calculation leaves out thermal and zero-point expansion."]}, "run_times": {"this_property": ["r²SCAN+rVV10 single point with electric field gradients (72 atoms, 60 k-points): 32 s on 16 vCPUs (AMD EPYC).", "r²SCAN+rVV10 single point (72 atoms, 60 k-points): 67 s on 16 vCPUs (AMD EPYC).", "Together these used 26 vCPU-minutes."]}}